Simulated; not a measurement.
{"formula": "MgGeO3", "space_group": "Cmcm", "property": "quasiparticle band gap", "method": {"name": "G₀W₀ from r²SCAN, without phonons or spin–orbit coupling, but for the values that name the coupling", "program": "dft", "known_error": "In our tests on 25 oxides such as SnO₂, CaO and LaAlO₃, G₀W₀ from r²SCAN missed 12 measured band gaps by 0.4 eV on average, either way, and lay 0.3 above 13 edges of absorption."}, "notes": ["For the gap with spin–orbit coupling, each band edge is moved as the coupling moves it in r²SCAN.", "Excitons absorb light below this gap: by some tens of meV in a covalent semiconductor, by up to several tenths of an eV in an oxide, and by 1 to 4 eV where molecular ions or separate groups, such as NO₂⁻ or VO₄³⁻, hold them.", "The DFT code gives the quasiparticle levels, and our own scripts extrapolate them in plane waves and k-points and interpolate them onto a denser mesh of k-points.", "Coordinates of k are in the reciprocal axes of the conventional cell."], "caution": "The crystal's structure or ground state is in some doubt; see the notes after the results.", "values": {"band_gap_eV": 5.61, "gap_type": "indirect, but nearly direct", "valence_top_at": "near k = (0.1, 0, 0)", "conduction_bottom_at": "Γ", "least_direct_gap_eV": 5.64, "least_direct_gap_at": "Γ", "numerical_error_eV": 0.06, "quasiparticle_weight_at_valence_top": 0.8, "quasiparticle_weight_at_conduction_bottom": 0.85, "gap_between_the_same_states_in_r²SCAN_eV": 3.68, "gap_between_the_same_states_with_bare_exchange_eV": 13.4, "band_gap_with_spin_orbit_eV": 5.61, "least_direct_gap_with_spin_orbit_eV": 5.64}, "measured": ["Measured on MgGeO3 (Pbca): optical gap 5.68 eV (polycrystal, 295 K, diffuse reflectance)."], "structure": {"cell": {"a": 2.809, "b": 9.342, "c": 6.931}, "sites": [["Mg", "4c", 0, 0.26, 0.25], ["Ge", "4a", 0, 0, 0], ["O", "4c", 0, 0.9169, 0.25], ["O", "8f", 0, 0.3691, 0.5599]], "relaxed_in": "r²SCAN", "starting_structure": "a calculated one from the Materials Project"}, "ground_state": {"method": "r²SCAN", "program": "dft", "energy_above_hull_meV_per_atom": 140, "band_gap_eV": 3.68, "magnetic_order": "none"}, "notes_on_the_results": {"notes": ["At their nearest, the two edges' k-points lie 0.22 Å⁻¹ apart.", "On 80 k-points, with the screening and the empty bands cut off at 100 eV, G₀W₀'s gap is an unconverged 5.30 eV. Extrapolating the mesh, from 24 and 80 points, changes that by −0.01 eV. Extrapolating the basis, by runs with harder PAW files and cutoffs of up to 400 eV on a coarser mesh, and by a remainder that is fitted to higher cutoffs in small cells, changes it by +0.33 eV. An edge lies between the mesh's points, where the correction is interpolated. The numerical error is about ±0.06 eV, mostly from the basis.", "Spin–orbit coupling changes r²SCAN's gap by under 0.02 eV.", "The remaining notes are on the crystal's structure and ground state.", "The crystal lies 140 meV per atom above another structure of this formula, a measured one (COD 9000963) in space group C2/c."]}, "run_times": {"this_property": ["G₀W₀@r²SCAN quasiparticle energies with their ground state, 5 runs (10 atoms): from 3 s (6 k-points, 249 bands, 100 eV screening cutoff) to 43 s (80 k-points, 249 bands, 100 eV screening cutoff) on 4 vCPUs, summing to 97 s.", "G₀W₀@r²SCAN quasiparticle energies with their ground state (10 atoms, 6 k-points, 1,694 bands, 400 eV screening cutoff): 24 s on 16 vCPUs (AMD EPYC).", "r²SCAN single point with band energies, 2 runs (10 atoms, 120 k-points): 7 s (bands at 25 k-points) and 7 s (bands at 2 k-points) on 4 vCPUs (AMD EPYC).", "r²SCAN+SOC single point with band energies (10 atoms, 120 k-points, with a search for the band edges over many further k-points): 6 s on 16 vCPUs (AMD EPYC).", "Together these used 15 vCPU-minutes."]}}